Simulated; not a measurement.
{"formula": "C17H8F3N5", "space_group": "P-1", "property": "refractive index and optical absorption", "method": {"name": "r²SCAN+rVV10 by independent particles, moved to HSE06's gap, without excitons, local fields, phonons or spin–orbit coupling", "program": "dft", "known_error": "In our tests on three crystals of molecules or rare-gas atoms the refractive index was 6 to 9% too high, partly because their relaxed cells are denser than the measured ones."}, "notes": ["Local fields, which are strong in a molecule or a molecular ion, would lower the index most along its bonds, and can halve the birefringence.", "The onsets rest on HSE06's gap, which is too narrow in such crystals, and leave out excitons, which lower a real edge and so take back much of that error, or reverse it. In our two tests, that gap lay 0.3 and 0.4 eV above the measured edge of absorption.", "Coordinates of k are in the reciprocal axes of the conventional cell."], "caution": "Some of these results are doubtful; see the notes after them.", "values": {"refractive_index_at_long_wavelengths": 2.11, "electronic_permittivity": 4.63, "refractive_index_at_589_nm": 1.26, "refractive_index_at_589_nm_by_polarisation": {"at 33° from c": 0.35, "at 19° from a": 1.35, "at 41° from b": 2.08}, "birefringence_at_long_wavelengths": 0.987, "birefringence_at_589_nm": 1.734, "abbe_number": null, "onset_of_direct_absorption_at_1_per_μm_eV": 1.53, "onset_above_band_gap_eV": 0.0, "onset_of_direct_absorption_at_10_per_μm_eV": 1.58, "direct_absorption_at_589_nm_per_μm": 20, "efficiency_of_an_ideal_solar_cell_0.5_μm_thick_by_direct_absorption_percent": 21.9}, "structure": {"cell": {"a": 6.65, "b": 8.435, "c": 13.076, "alpha": 95.49, "beta": 101.31, "gamma": 98.55}, "sites": [["C", "2i", -0.006, 0.0268, 0.2075], ["C", "2i", 0.0774, 0.1277, 0.7501], ["C", "2i", 0.1393, 0.2448, 0.609], ["C", "2i", 0.1421, 0.2396, 0.5004], ["C", "2i", 0.15, 0.5776, 0.919], ["C", "2i", 0.2033, 0.3772, 0.4609], ["C", "2i", 0.2105, 0.3978, 0.6758], ["C", "2i", 0.2209, 0.7082, 0.9975], ["C", "2i", 0.2624, 0.5311, 0.5258], ["C", "2i", 0.2651, 0.538, 0.6341], ["C", "2i", 0.2858, 0.531, 0.8584], ["C", "2i", 0.3085, 0.6667, 0.3718], ["C", "2i", 0.3145, 0.6726, 0.4803], ["C", "2i", 0.372, 0.8239, 0.5436], ["C", "2i", 0.4242, 0.7903, 0.0137], ["C", "2i", 0.4426, 0.2573, 0.0488], ["C", "2i", 0.4892, 0.6118, 0.8729], ["H", "2i", -0.0081, 0.5121, 0.9035], ["H", "2i", 0.0923, 0.1234, 0.4519], ["H", "2i", 0.1173, 0.7456, 0.0459], ["H", "2i", 0.2065, 0.3727, 0.378], ["H", "2i", 0.2837, 0.1942, 0.0351], ["H", "2i", 0.311, 0.653, 0.6838], ["H", "2i", 0.4081, 0.4307, 0.1745], ["H", "2i", 0.4791, 0.8915, 0.0756], ["N", "2i", 0.0703, 0.1124, 0.6468], ["N", "2i", 0.1461, 0.2574, 0.8188], ["N", "2i", 0.2135, 0.3913, 0.7809], ["N", "2i", 0.2984, 0.6568, 0.2816], ["N", "2i", 0.4182, 0.9445, 0.5997], ["F", "2i", 0.0156, 0.9963, 0.8961], ["F", "2i", 0.1262, 0.863, 0.7741], ["F", "2i", 0.1903, 0.0925, 0.255]], "relaxed_in": "r²SCAN+rVV10", "starting_structure": "a measured one from the Crystallography Open Database"}, "ground_state": {"method": "r²SCAN+rVV10", "program": "dft", "energy_above_hull_meV_per_atom": 384, "magnetic_order": "none"}, "notes_on_the_results": {"notes": ["Every transition is moved up by 0.46 eV, which makes the least direct gap 1.53 eV, as in HSE06. That is also its band gap.", "The transition across r²SCAN+rVV10's least direct gap, at the zone-boundary point k = (0.5, −0.5, 0), is weak: its Kane energy 2|p|²/m is 0.63 eV, as a mean over polarisations. The first transition at that point whose mean Kane energy is 1 eV or more lies 1.85 eV higher. But absorption is strong just above that gap, so the transition across the least direct gap doesn't describe the edge.", "Some polarisation reaches 1 per μm at 1.53 eV, and at 1.66 eV all of them do, a spread of 0.13 eV. The first polarisation lies at 29° from c and the last at 49° from a, 87° apart.", "Up to 9 eV, the mean ε₂, smoothed by 0.1 eV, has 5 peaks, of which the lowest in energy and the most prominent are 7.8 at 1.7 eV, 4.0 at 3.4 eV, 1.5 at 4.7 eV and 5.5 at 6.1 eV.", "Light of 589 nm lies above the direct gap, so the index there is the real part of a complex one, which we haven't tested and which can change fast with the wavelength. The mean index rises by 0.0671 from 656 to 486 nm, for an Abbe number of 3.6, which doesn't count, since the crystal absorbs at or near those wavelengths.", "The mean indices, the absorption, its onsets and the efficiency are from n and k averaged over the three principal polarisations, whose permittivities are the eigenvalues of the complex tensor. The electronic permittivity is the mean of those eigenvalues in the static limit, and so needn't be the mean index squared. At 589 nm the three polarisations have indices of 0.35, 1.35 and 2.08, and coefficients 4πk/λ of 59, 0.22 and 0.03 per μm. The onsets that are given for single polarisations are for linear ones, which needn't be these. Where the polarisations differ much, a real film or powder can be far from their mean, depending on its grains' size and orientation. For the first polarisation, ε₁ is negative, and a flat face would reflect 85% of the light, so the coefficient says how fast light dies away inside the crystal, and not how much of a beam is absorbed. Strong transitions at lower photon energies push at least one polarisation's ε₁ near or below zero there. Local fields and those transitions' lifetimes would move and weaken that resonance, so the values at this wavelength are only rough.", "Sunlight (AM1.5G) offers 28.0 mA/cm² above the band gap of 1.53 eV, of which a film 500 nm thick on a mirror, with no reflection at its front, absorbs 19.5. With only the radiative loss of a perfect absorber with that gap, a film's efficiency would be 21.9%.", "At photon energies where a polarisation has a negative ε₁ and an ε₂ under 0.05, it reflects light and hardly absorbs it, so its k counts as zero in the absorption, the onsets and the efficiency. That holds for a uniform film, and for these smeared lines, which have no far tails. Lines with tails could absorb much of that light, and so could a film of very fine grains, unless all three ε₁ are negative. Counting that k would raise the efficiency from 21.9 to 25.3%.", "The remaining notes are on the crystal's structure and ground state.", "In our tests on crystals of molecules, so narrow a gap in r²SCAN+rVV10 was typically 25 to 40% narrower than HSE06's, which may itself be too narrow."]}, "run_times": {"this_property": ["HSE06 single point with band energies (66 atoms, 18 k-points, bands at 6 k-points): 42 s on 32 vCPUs (AMD EPYC).", "r²SCAN+rVV10 single point with independent-particle optics (66 atoms, 30 k-points, 288 bands, k·p interpolation between the k-points): 51 s on 16 vCPUs (Intel Xeon).", "r²SCAN+rVV10 single point with independent-particle optics (66 atoms, 30 k-points, 1 k-point for the optics, 80 empty bands): 51 s on 16 vCPUs (AMD EPYC).", "Together these used 50 vCPU-minutes."]}}